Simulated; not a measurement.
{"formula": "ZnCr2S4", "space_group": "Fd-3m", "property": "the optical frequencies, with the atoms that move in each", "method": {"name": "lattice dynamics at Γ, starting from the crystal as relaxed in B3LYP", "program": "our DFT code", "run_in": "B3LYP", "as_run": ["Our DFT code calculated the vibrations at Γ by perturbation theory in B3LYP, for the relaxed crystal, in its magnetic order. The force constants come from a coarser k-mesh than usual, on which soft polar vibrations come out too soft."], "in_general": "The harmonic frequencies at the zone centre of the primitive cell are calculated in the ground state's own method and magnetic order, for a metal or an insulator. They leave out the longitudinal shift, anharmonicity and the rest of the zone, so they can't show that a crystal is stable. Against 15 or more crystals' measurements, r²SCAN's and HSE06's highest frequency was typically 2 or 3% off, more if soft. Our DFT code gives the force constants, or VASP the forces on displaced atoms, from which our own scripts take them. The scripts impose the crystal's symmetry and the acoustic sum rule, and find the modes."}, "notes": ["Our DFT code calculated the vibrations at Γ by perturbation theory in B3LYP, for the relaxed crystal, in its magnetic order. The force constants come from a coarser k-mesh than usual, on which soft polar vibrations come out too soft."], "structure": {"origin_choice": 2, "cell": {"a": 10.153}, "sites": [["Zn", "8a", 0.125, 0.125, 0.125], ["Cr", "16d", 0.5, 0.5, 0.5], ["S", "32e", 0.2603, 0.2603, 0.2603]], "relaxed_in": "B3LYP", "starting_structure": "a measured one from the Crystallography Open Database"}, "values": {"lowest_optical_vibration_at_Γ_in_cm⁻¹": 127, "highest_vibration_at_Γ_without_the_longitudinal_shift_in_cm⁻¹": 375}, "notes_on_the_results": {"notes": ["Optical vibrations at Γ in cm⁻¹, each with the element that has the largest share of its kinetic energy: 127 (×3, 57% Zn), 129 (×3, 89% Zn), 142 (×3, 59% Cr), 210 (×2, 83% Cr), 238 (×3, 100% S), 244 (×3, 47% Cr), 252 (×2, 100% S), 281 (×3, 93% S), 293 (×3, 59% S), 296 (×2, 83% S), 306 (79% Cr), 317 (×3, 52% Cr), 330 (×3, 96% S), 360 (×3, 56% S), 365 (79% S), 375 (100% S). In a polar crystal these are the transverse frequencies.", "Each element's frequency in cm⁻¹, if one of its atoms moved in every primitive cell, all in step, with the other atoms held, as a root mean square over sites and directions: Zn 153, Cr 252 and S 279. The root mean square of all the frequencies at Γ, with the three acoustic ones as zero, is 257 cm⁻¹."]}, "run_times": {"this_calculation": ["Our DFT code, B3LYP DFPT Γ-point phonons with their ground state (14 atoms, 16 k-points, spin-polarised): 4.0 min on 32 vCPUs (Intel Xeon)."]}}